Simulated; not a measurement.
{"formula": "CaHfPt2", "space_group": "P4/mmm", "property": "relaxed structure and formation energy", "method": {"name": "r²SCAN", "program": "our DFT code", "known_error": "On alloys and other crystals with few anions or none in our tests, it missed measured formation enthalpies by 0.05 eV per atom and volumes by 1.5% on average. Its competing phases and elements may have used one too. Put on one zero, their energies agreed within 0.13 meV per atom in nine of ten, but about one magnetic run in fifty ended in another state."}, "notes": ["A learned potential took the relaxation's first steps, and DFT finished it. No distortion of lower symmetry was looked for, except any that an order of spins or orbitals brings, so the crystal may be unstable against one.", "The values with spin–orbit coupling rest on a further run, with no atom moved. All the others leave it out. In our tests on six compounds, our DFT code and VASP differed by 0.01 eV per atom on average in the coupling's effect on the formation energy.", "The hull is built from a list of measured and predicted phases of these elements, in the same method. Most of those were relaxed by a learned potential and then loosely by DFT, which in a few left the potential's cell as it was.", "In our tests the cohesive energies of 22 transition metals missed by 0.4 eV per atom on average, and a compound carries its elements' errors in proportion.", "The states at the Fermi level are averaged over about 0.1 eV.", "The formation energy is relative to fcc Ca, hcp Hf and fcc Pt.", "Our list of phases has no other structure of this formula, so none was compared."], "values": {"formation_energy_eV_per_atom": -1.085, "energy_above_hull_meV_per_atom": 11, "cohesive_energy_eV_per_atom": 6.04, "band_gap_eV": 0.0, "states_at_fermi_level_per_eV_per_atom": 0.52, "unenhanced_sommerfeld_coefficient_mJ_per_K2_per_mol_of_atoms": 1.23, "density_g_per_cm3": 12.63, "volume_Å3_per_atom": 20.01, "magnetic_order": "none", "formation_energy_with_spin_orbit_eV_per_atom": -1.058, "band_gap_with_spin_orbit_eV": 0.0, "states_at_fermi_level_with_spin_orbit_per_eV_per_atom": 0.53, "dimensions_of_bonding": 3, "is_polar": false, "nearest_neighbours_Å": {"Hf–Pt": 2.79, "Ca–Pt": 3.17}, "neighbours": {"Ca": "8 Pt at 3.17 Å and 4 Ca at 3.34 Å", "Hf": "8 Pt at 2.79 Å and 4 Hf at 3.34 Å", "Pt": "4 Hf at 2.79 Å, 5 Pt (1 at 2.96 and 4 at 3.34 Å) and 4 Ca at 3.17 Å"}, "shortest_distances_of_other_pairs_Å": {"Ca–Hf": 3.59}, "lowest_mixture_of_other_formulas": [{"formula": "CaPt", "space_group": "P6_3/mmc", "share_of_atoms": 0.5, "formation_energy_eV_per_atom": -0.971, "structure_is_by_analogy": true}, {"formula": "HfPt", "space_group": "Cmcm", "share_of_atoms": 0.5, "formation_energy_eV_per_atom": -1.221, "structure_is_from": "the Materials Project"}], "energy_above_that_mixture_meV_per_atom": 11}, "structure": {"cell": {"a": 3.339, "c": 7.18}, "sites": [["Ca", "1a", 0, 0, 0], ["Hf", "1b", 0, 0, 0.5], ["Pt", "2h", 0.5, 0.5, 0.2939]], "relaxed_in": "r²SCAN", "before_relaxation": {"source": "a calculated one from the Open Quantum Materials Database", "space_group": "P4/mmm", "cell": {"a": 3.348, "c": 7.198}, "sites": [["Ca", "1a", 0, 0, 0], ["Hf", "1b", 0, 0, 0.5], ["Pt", "2h", 0.5, 0.5, 0.2931]]}}, "notes_on_the_results": {"notes": ["The relaxed crystal is itself among the listed phases, one from OQMD.", "No lower state came from starting with parallel or opposed spins."]}, "run_times": {"relaxation_and_ground_state": ["The learned potential PET-MAD, first guess at the structure, which DFT may not use (4 atoms): 17 s on 4 vCPUs (AMD EPYC).", "Our DFT code, r²SCAN single point, 11 runs: from 6 s (4 atoms, 486 k-points, light settings) to 23 s (8 atoms, 256 k-points, spin-polarised, light settings) on 4 vCPUs (AMD EPYC), summing to 2.1 min.", "Our DFT code, r²SCAN relaxation (4 atoms, 486 k-points, 5 steps): 13 s on 4 vCPUs (AMD EPYC).", "Our DFT code, r²SCAN relaxation (4 atoms, 2,700 k-points, 5 steps): 19 s on 16 vCPUs (AMD EPYC).", "Our DFT code, r²SCAN single point with band energies (4 atoms, 576 k-points, bands at 256 k-points): 20 s on 4 vCPUs (AMD EPYC).", "Our DFT code, r²SCAN single point with density of states (4 atoms, 1,728 k-points): 19 s on 4 vCPUs (AMD EPYC).", "Our DFT code, r²SCAN+SOC single point with density of states (4 atoms, 1,728 k-points): 16 s on 16 vCPUs (AMD EPYC).", "Together these used 22 vCPU-minutes."]}}